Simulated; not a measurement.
{"formula": "SrGaF5", "space_group": "I4/m", "property": "effective masses", "method": {"name": "r²SCAN without spin–orbit coupling or phonons, as the bare bands' conductivity masses, averaged over each edge's carriers at 300 K", "program": "The DFT code and BoltzTraP2 26.3.1", "known_error": "We have no test on bands as narrow as its holes', whose masses depend strongly on the functional, and whose real carriers often hop as small polarons, while in our tests the electrons' masses of 12 semiconductors were 8% off HSE06's."}, "notes": ["A carrier's mass is the harmonic mean over directions.", "The distance to the next band is the least at one k-point, among the states within 0.1 eV of the edge.", "A density-of-states mass gives the effective density of states at 300 K, and can lie under the conductivity mass where a band isn't parabolic.", "Coordinates of k are in the reciprocal axes of the conventional cell.", "The remaining notes are on the crystal's structure and ground state.", "The gap of a halide in r²SCAN is typically 25 to 35% too narrow, by our tests."], "values": {"electron_mass_mₑ": 0.55, "electron_density_of_states_mass_mₑ": 0.55, "effective_density_of_conduction_states_at_300_K_per_cm3": 1e+19, "conduction_bottom_at": "Γ", "distance_to_the_next_conduction_band_eV": 1.1, "hole_mass_mₑ": 15, "hole_masses_by_direction_mₑ": {"in the ab plane": 26, "along c": 7.6}, "hole_density_of_states_mass_mₑ": 12, "effective_density_of_valence_states_at_300_K_per_cm3": 1e+21, "valence_top_at": "zone-boundary point k = (1, 0, 0)", "distance_to_the_next_valence_band_eV": 0.0}, "structure": {"cell": {"a": 14.389, "c": 7.348}, "sites": [["Sr", "8h", 0.0494, 0.2231, 0], ["Sr", "8h", 0.2538, 0.4312, 0], ["Ga", "4c", 0, 0.5, 0], ["Ga", "4e", 0, 0, 0.2519], ["Ga", "8h", 0.1851, 0.6673, 0], ["F", "2a", 0, 0, 0], ["F", "2b", 0, 0, 0.5], ["F", "4d", 0, 0.5, 0.25], ["F", "8h", 0.0663, 0.3872, 0], ["F", "8h", 0.1209, 0.5488, 0], ["F", "8h", 0.2253, 0.2585, 0], ["F", "16i", 0.0411, 0.8766, 0.2408], ["F", "16i", 0.0986, 0.7092, 0.1748], ["F", "16i", 0.1058, 0.2398, 0.3254]], "relaxed_in": "r²SCAN", "starting_structure": "a calculated one from the Materials Project"}, "ground_state": {"method": "r²SCAN", "program": "dft", "energy_above_hull_meV_per_atom": 25, "magnetic_order": "none"}, "notes_on_the_results": {"notes": ["The remaining notes are on the crystal's structure and ground state.", "The crystal's relaxation began in space group I4 with 56 atoms in the primitive cell, and ended within 0.03 Å of the higher symmetry of space group I4/m.", "The crystal lies 25 meV per atom above another structure of this formula, one built by analogy with a form of SrAlF₅, in space group P2_1/c."]}, "run_times": {"this_property": ["r²SCAN single point with band energies, 5 runs (56 atoms, 3×3×3 k-mesh): from 43 s (bands at 15 k-points) to 8.0 min (bands at 320 k-points) on 16 vCPUs (Intel Xeon), summing to 23 min.", "BoltzTraP2, band interpolation and Boltzmann transport (56 atoms, 26 bands, 166 irreducible k-points): 4 s on 4 vCPUs (AMD EPYC).", "Together these used 6.2 vCPU-hours."]}}